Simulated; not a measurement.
{"formula": "Ag4TeCl2", "space_group": "Cc", "property": "relaxed structure and formation energy", "method": {"name": "r²SCAN+rVV10", "program": "dft"}, "notes": ["The values with spin–orbit coupling rest on a further run, with no atom moved. All the others leave it out.", "The hull is built from a list of measured and predicted phases of these elements, in the same method. Most of those were relaxed by a learned potential and then loosely by DFT, which in a few left the potential's cell as it was.", "In our tests the cohesive energies of 22 transition metals missed by 0.4 eV per atom on average, and a compound carries its elements' errors in proportion.", "A label such as Ag1 counts that element's sites, in the structure's order.", "The formation energy is relative to fcc Ag, trigonal Te and Cl₂ molecules.", "Our list of phases has no other structure of this formula, so none was compared.", "r²SCAN+rVV10 puts Cu's and Ag's filled d levels too high, so such a compound's gap is typically 0.6 to 1.1 eV too narrow, and can close."], "caution": "Some of these results are doubtful; see the notes after them.", "structure": {"cell": {"a": 10.776, "b": 10.746, "c": 7.695, "beta": 133.31}, "sites": [["Ag", "4a", 0, 0.0266, 0], ["Ag", "4a", 0.0377, 0.2165, 0.4021], ["Ag", "4a", 0.2463, 0.4168, -0.0071], ["Ag", "4a", 0.2869, 0.0287, 0.5104], ["Te", "4a", 0.0739, 0.171, 0.786], ["Cl", "4a", 0.2997, 0.2667, 0.4464], ["Cl", "4a", 0.535, 0.0266, 0.9876]], "relaxed_in": "r²SCAN+rVV10", "before_relaxation": {"source": "a calculated one from the Alexandria database", "space_group": "Cc", "cell": {"a": 10.676, "b": 10.757, "c": 8.2, "beta": 130.18}, "sites": [["Ag", "4a", 0, 0.0204, 0], ["Ag", "4a", 0.0386, 0.2333, 0.4283], ["Ag", "4a", 0.2461, 0.4003, 0.0465], ["Ag", "4a", 0.2678, 0.0346, 0.4723], ["Te", "4a", 0.0627, 0.1679, 0.7769], ["Cl", "4a", 0.3262, 0.2741, 0.5114], ["Cl", "4a", 0.4946, 0.0155, 0.9131]]}}, "values": {"formation_energy_eV_per_atom": -0.403, "energy_above_hull_meV_per_atom": 25, "cohesive_energy_eV_per_atom": 2.95, "band_gap_eV": 1.39, "gap_is_direct": false, "least_direct_gap_eV": 1.64, "density_g_per_cm3": 6.45, "volume_Å3_per_atom": 23.16, "magnetic_order": "none", "formation_energy_with_spin_orbit_eV_per_atom": -0.397, "band_gap_with_spin_orbit_eV": 1.37, "least_direct_gap_with_spin_orbit_eV": 1.59, "dimensions_of_bonding": 3, "is_polar": true, "nearest_neighbours_Å": {"Ag–Cl": 2.54, "Ag–Te": 2.72}, "neighbours": {"Ag1": "2 Te at 2.75 Å, 5 Ag at 2.83 to 3.10 Å and 1 Cl at 2.92 Å", "Ag2": "3 Cl (1 at 2.56, 1 at 2.66 and 1 at 2.84 Å), 1 Te at 2.75 Å and 2 Ag at 2.83 and 2.98 Å [AgCl₃Te, with angles of 87 to 139°]", "Ag3": "2 Cl at 2.54 and 2.92 Å, 2 Te at 2.74 and 2.98 Å and 2 Ag at 2.90 and 2.94 Å [AgCl₂Te₂, with angles of 81 to 144°]", "Ag4": "3 Cl (1 at 2.63, 1 at 2.68 and 1 at 2.86 Å), 1 Te at 2.72 Å and 3 Ag (1 at 2.89, 1 at 2.98 and 1 at 3.10 Å) [AgCl₃Te, with angles of 89 to 141°]", "Te": "6 Ag at 2.72 to 2.98 Å", "Cl1": "4 Ag at 2.56 to 2.92 Å", "Cl2": "5 Ag at 2.54 to 2.92 Å"}, "lowest_mixture_of_other_formulas": [{"formula": "Ag5Te2Cl", "space_group": "Pnma", "share_of_atoms": 0.571, "formation_energy_eV_per_atom": -0.244, "structure_is_from": "the Materials Project"}, {"formula": "AgCl", "space_group": "Fm-3m", "share_of_atoms": 0.429, "formation_energy_eV_per_atom": -0.673, "structure_is_from": "the Materials Project"}], "energy_above_that_mixture_meV_per_atom": 25}, "notes_on_the_results": {"notes": ["DFT reaches this structure both by itself and after a learned potential has taken the relaxation's first steps. No distortion of lower symmetry was looked for, except any that an order of spins or orbitals brings, so the crystal may be unstable against one.", "The crystal's relaxation moved far from the starting structure.", "Through its 1 to 2 Te and 1 to 3 Cl, each Ag shares edges with 0 to 2 Ag, and corners with 11 to 14 Ag (Ag–Te/Cl–Ag 62 to 163°).", "No moments survive from a start with parallel spins.", "The band gap is indirect, from a point near k = (0.05, 0.73, −0.13) to Γ. The least direct gap lies at Γ. Here k is in the reciprocal axes of the conventional cell."], "on_the_method": {"known_error": "On compounds with a large volume per atom in our tests, it missed measured formation enthalpies by 0.06 eV per atom and volumes by 1.7% on average. Its competing phases and elements may have used any of our builds. Put on one zero, their energies agreed within 0.13 meV per atom in nine of ten, but about one magnetic run in fifty ended in another state."}}, "run_times": {"relaxation_and_ground_state": ["The learned potential PET-MAD, first guess at the structure, which DFT may not use (14 atoms): 10 s on 4 vCPUs (AMD EPYC).", "r²SCAN+rVV10 single point, 3 runs (14 atoms, 3×3×3 k-mesh): from 15 s to 28 s (spin-polarised) on 4 vCPUs (Intel Xeon), summing to 69 s.", "r²SCAN+rVV10 single point (14 atoms, 5×5×5 k-mesh): 12 s on 16 vCPUs (Intel Xeon).", "r²SCAN+rVV10 relaxation, 3 runs (14 atoms): from 6 s (3×3×3 k-mesh, 2 steps) to 15 s (3×3×3 k-mesh, 9 steps) on 16 vCPUs (Intel Xeon), summing to 32 s.", "r²SCAN+rVV10 single point with band energies, 2 runs (14 atoms, 3×3×3 k-mesh): 8 s (bands at 29 k-points) and 21 s (bands at 77 k-points) on 16 vCPUs (Intel Xeon).", "r²SCAN+rVV10 single point with band energies (14 atoms, 3×3×3 k-mesh, bands at 15 k-points): 21 s on 4 vCPUs (Intel Xeon).", "r²SCAN+rVV10+SOC single point with band energies (14 atoms, 3×3×3 k-mesh, bands at 12 k-points): 22 s on 16 vCPUs (Intel Xeon).", "Together these used 32 vCPU-minutes."]}}